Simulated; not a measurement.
{"material": "amorphous Fe₆₈Nb₁₆Si₁₆", "nominal_atomic_percent": {"Fe": 68.0, "Nb": 16.0, "Si": 16.0}, "how_its_cells_were_made": "The learned potential PET-OMat-S 1.0 cooled 4 melts of about 100 atoms (starting temperature 1700 to 2200 K) at 18 to 24 K/ps, with its pressure corrected to DFT's, to 45% of their starting temperature, and then to 300 K in a few ps. VASP, in r²SCAN at one k-point, with collinear spin from a ferromagnetic start, then relaxed each glass's atoms and volume at 0 K. So fast a quench leaves more disorder than a real glass has, and the composition may really crystallise or unmix.", "cell": "Number 4 of 4. One cell's values scatter about the glass's.", "atoms_in_the_cell": {"Fe": 68, "Nb": 16, "Si": 16}, "structure": {"method": "A learned potential's quench, relaxed in r²SCAN by VASP.", "cubic_cell_side_angstrom": 10.871, "positions_angstrom": {"Fe": [[0.93, 1.19, 10.19], [2.51, 10.81, 1.6], [0.27, 4.51, 4.5], [4.59, 0.39, 0.15], [0.62, 1.92, 5.11], [9.33, 5.89, 3.12], [3.07, 8.62, 3.15], [2.78, 0.59, 8.4], [9.3, 9.96, 1.88], [1.26, 3.68, 6.72], [1.53, 10.44, 6.25], [9.77, 8.49, 8.98], [2.94, 2.14, 0.28], [6.9, 4.14, 6.54], [7.6, 9.52, 8.38], [5.24, 3.29, 4.86], [3.61, 6.51, 1.61], [2.22, 2.89, 8.77], [9.22, 4.83, 0.11], [0.73, 10.07, 8.5], [6.57, 2.13, 2.99], [5.99, 6.34, 5.71], [3.54, 6.56, 7.38], [8.44, 9.47, 10.66], [1.16, 3.76, 0.01], [7.71, 7.35, 4.23], [9.18, 1.39, 2.91], [7.17, 8.63, 1.95], [5.36, 4.6, 1.9], [6.97, 0.16, 6.65], [2.7, 9.94, 10.21], [6.61, 0.87, 9.31], [8.23, 4.69, 8.59], [2.65, 3.45, 4.6], [4.99, 10.14, 8.65], [7.89, 3.58, 1.72], [1.91, 5.75, 5.78], [7.52, 6.11, 1.69], [10.43, 5.34, 7.01], [0.45, 1.42, 7.49], [5.2, 8.22, 7.09], [2.78, 0.1, 4.16], [5.32, 1.8, 6.99], [9.92, 2.48, 0.71], [0.18, 9.69, 10.85], [6.12, 9.45, 10.78], [1.15, 7.9, 9.64], [6.83, 4.8, 3.8], [1.54, 6.01, 0.26], [3.09, 8.18, 5.57], [9.1, 3.43, 3.92], [5.72, 6.84, 0.35], [5.24, 10.72, 2.38], [8.04, 2.72, 10.15], [4.08, 10.57, 6.36], [9.57, 3.28, 6.32], [9.36, 0.99, 5.98], [1.72, 5.32, 8.65], [10.69, 10.8, 4.03], [8.02, 6.91, 10.15], [5.58, 7.03, 2.93], [2.5, 4.45, 2.08], [10.32, 6.89, 5.19], [5.83, 5.75, 8.51], [6.13, 3.43, 8.77], [10.33, 6.1, 9.31], [0.77, 9.36, 2.46], [5.74, 2.58, 0.43]], "Nb": [[3.68, 7.48, 9.82], [10.43, 3.35, 8.93], [0.77, 7.61, 7.21], [5.22, 9.02, 4.46], [9.39, 0.4, 9.1], [7.75, 10.45, 4.0], [1.18, 6.7, 3.08], [1.12, 2.38, 2.67], [10.1, 7.38, 0.94], [3.92, 4.58, 10.36], [9.66, 9.38, 6.17], [3.93, 5.57, 4.16], [4.0, 4.15, 7.14], [4.06, 2.28, 2.58], [8.27, 6.93, 7.36], [7.49, 0.71, 1.02]], "Si": [[7.94, 2.24, 7.75], [5.33, 0.81, 4.62], [6.17, 7.93, 9.1], [1.99, 8.21, 0.95], [9.7, 8.38, 3.49], [7.18, 8.78, 6.02], [10.82, 4.61, 1.9], [2.75, 1.77, 6.32], [1.01, 8.76, 4.71], [2.92, 9.07, 7.85], [6.75, 4.75, 10.65], [4.47, 8.76, 1.31], [4.44, 2.04, 9.28], [8.62, 5.31, 5.33], [0.08, 0.53, 1.45], [7.41, 2.13, 5.17]]}}, "density": {"method": "The volume that VASP's r²SCAN gave after the learned potential's quench.", "known_error": "Against 31 measured amorphous metals it was 3% high on average, and its root-mean-square error in a change was 9%.", "g_per_cm3": 7.41}}